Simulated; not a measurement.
{"formula": "CdC2O4", "space_group": "P2_1/c", "property": "Seebeck coefficient against doping and temperature", "of": {"carriers": "electrons"}, "method": {"name": "Boltzmann equation at a constant relaxation time, on r²SCAN's bands with spin–orbit coupling", "program": "The DFT code and BoltzTraP2 26.3.1", "known_error": "In our only tests with gaps over 1 eV in r²SCAN, on three oxides and TiCoSb, whose gaps reach 2.2 eV, it fell short of all 14 measured coefficients, typically by a third."}, "notes": ["BoltzTraP2 interpolated the bands from 291 k-points that symmetry leaves distinct, and misses further points near the edges by about 1 meV.", "Each mass is that of one parabolic band with as many electrons and the same conductivity or Seebeck coefficient.", "The values without an axis are for grains of all orientations side by side. In so low a symmetry the axes are the conductivity's principal ones, which are found anew at each doping and temperature.", "While one sign of carrier conducts, the coefficient depends on how the relaxation time changes with energy, and not on its length. The second set of values has scattering in proportion to the density of states, which in doped crystals missed measurements by more, nearly always falling short, and sometimes had the wrong sign.", "Doping only moves the Fermi level in the static crystal's bands, which is crude at 10²¹ per cm³. Phonon drag and polarons are left out, and whether the crystal can be so doped or so heated isn't calculated.", "The remaining notes are on the crystal's structure and ground state.", "The gap in r²SCAN is typically 20 to 30% too narrow, by our tests."], "caution": "Some of these results are doubtful; see the notes after them.", "values": {"net_doping_per_cm3": [1e+18, 1e+19, 1e+20, 1e+21], "seebeck_coefficient_microvolt_per_K": {"300 K": [-745, -546, -350, -164], "600 K": [-821, -622, -424, -229], "900 K": [-849, -651, -452, -254]}, "seebeck_coefficient_with_scattering_by_density_of_states_microvolt_per_K": {"300 K": [-694, -496, -302, -128], "600 K": [-794, -595, -398, -209], "900 K": [-842, -644, -446, -252]}, "seebeck_coefficient_by_axis_microvolt_per_K": {"best conducting": {"300 K": [-738, -539, -342, -157], "600 K": [-811, -612, -414, -218], "900 K": [-838, -640, -442, -243]}, "second": {"300 K": [-756, -557, -360, -170], "600 K": [-832, -634, -435, -240], "900 K": [-864, -666, -467, -269]}, "third": {"300 K": [-786, -588, -393, -225], "600 K": [-867, -669, -470, -270], "900 K": [-872, -674, -475, -272]}}, "conductivity_over_relaxation_time_1e18_per_ohm_m_s": {"300 K": [0.0061, 0.061, 0.6, 5.7], "600 K": [0.0054, 0.054, 0.54, 5.2], "900 K": [0.0048, 0.048, 0.48, 4.7]}, "conductivity_over_relaxation_time_by_axis_1e18_per_ohm_m_s": {"best conducting": {"300 K": [0.012, 0.12, 1.2, 11], "600 K": [0.01, 0.1, 1.0, 9.6], "900 K": [0.0087, 0.086, 0.86, 8.3]}, "second": {"300 K": [0.0053, 0.053, 0.53, 5.2], "600 K": [0.005, 0.05, 0.5, 5.0], "900 K": [0.0048, 0.048, 0.48, 4.8]}, "third": {"300 K": [0.00073, 0.0073, 0.073, 0.77], "600 K": [0.00099, 0.0099, 0.1, 1.1], "900 K": [0.001, 0.011, 0.11, 1.1]}}, "fermi_level_above_the_conduction_band_bottom_eV": {"300 K": [-0.16, -0.1, -0.04, 0.03], "600 K": [-0.38, -0.26, -0.14, -0.01], "900 K": [-0.61, -0.43, -0.25, -0.06]}, "conductivity_mass_in_electron_masses": {"300 K": [4.6, 4.6, 4.7, 4.9], "600 K": [5.2, 5.2, 5.3, 5.4], "900 K": [5.8, 5.8, 5.8, 6.0]}, "seebeck_mass_in_electron_masses": {"300 K": [7.0, 7.0, 7.0, 7.0], "600 K": [6.3, 6.3, 6.3, 6.1], "900 K": [5.2, 5.2, 5.2, 5.0]}, "highest_power_factor_over_relaxation_time_1e10_W_per_m_K2_s": {"300 K": 15, "600 K": 27, "900 K": 30}, "doping_at_that_power_factor_per_cm3": {"300 K": 1e+21, "600 K": 1e+21, "900 K": 1e+21}, "seebeck_coefficient_at_that_power_factor_microvolt_per_K": {"300 K": -164, "600 K": -229, "900 K": -254}, "gap_of_these_bands_eV": 3.82}, "structure": {"cell": {"a": 5.829, "b": 5.295, "c": 6.356, "beta": 122.77}, "sites": [["Cd", "2a", 0, 0, 0], ["C", "4e", 0.4552, 0.1209, 0.5382], ["O", "4e", 0.2121, 0.1941, 0.3909], ["O", "4e", 0.3741, 0.7284, 0.7625]], "relaxed_in": "r²SCAN", "starting_structure": "a measured one from the Crystallography Open Database"}, "ground_state": {"method": "r²SCAN", "program": "dft", "energy_above_hull_meV_per_atom": 86, "magnetic_order": "none"}, "notes_on_the_results": {"notes": ["The bands have a gap of 3.82 eV, against a gap of 3.83 eV without spin–orbit coupling.", "Within 0.3 eV of their bottom, the conduction bands have minima at the zone-boundary point k = (0.5, 0, 0) (one valley) and at the zone-boundary point k = (0.5, 0.5, −0.5) (one valley, shared by 2 bands, 0.09 eV higher). Here k is in the reciprocal axes of the conventional cell. Valleys with a barrier of under 15 meV between them count as one.", "The highest power factor is sought among the dopings of 10¹⁷ to 10²¹ per cm³ that give the coefficient the carriers' own sign, and leave the Fermi level within 0.5 eV of the gap. At 300, 600 and 900 K it is still rising at one of those limits."]}, "run_times": {"this_property": ["r²SCAN+SOC single point with band energies, 2 runs (14 atoms, 64 k-points): 15 s (bands at 77 k-points) and 27 s (bands at 250 k-points) on 16 vCPUs (AMD EPYC).", "BoltzTraP2, band interpolation and Boltzmann transport (14 atoms, 7 bands, 291 irreducible k-points): 5 s on 4 vCPUs (Intel Xeon).", "BoltzTraP2, band interpolation and search for valleys (14 atoms, 7 bands, 291 irreducible k-points): 2 s on 4 vCPUs (Intel Xeon).", "Together these used 12 vCPU-minutes."]}}